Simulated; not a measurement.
{"formula": "CePtCd", "space_group": "P-62m", "property": "a calculation that gave no result", "of": {"calculation": "small strains"}, "method": {"name": "small strains, for the crystal as relaxed in r²SCAN", "program": "The DFT code for the ground state"}, "notes": ["The remaining notes are on the crystal's structure and ground state.", "r²SCAN leaves the 4f electron of trivalent Ce at the Fermi level, which can make an insulator a metal. A partly filled 4f shell has several states in r²SCAN, and a calculation can end in one that is up to 0.1 eV per atom above the lowest.", "r²SCAN can give a metal moments that are too large, or that the real one lacks, and can choose the wrong order."], "caution": "The crystal's structure or ground state is in some doubt; see the notes after the results.", "structure": {"cell": {"a": 7.679, "c": 4.069}, "sites": [["Ce", "3f", 0.4088, 0, 0], ["Pt", "1a", 0, 0, 0], ["Pt", "2d", "1/3", "2/3", 0.5], ["Cd", "3g", 0.7518, 0, 0.5]], "relaxed_in": "r²SCAN", "starting_structure": "a calculated one from the Materials Project"}, "ground_state": {"method": "r²SCAN", "program": "dft", "energy_above_hull_meV_per_atom": 0, "magnetic_order": "ferromagnetic", "kind_of_order_is_decided_in_this_method": false}, "notes_on_the_results": {"notes": ["A strained cell's electrons did not reach self-consistency.", "The remaining notes are on the crystal's structure and ground state.", "The magnetic order is undecided, since the lowest states are too close to rank with confidence."]}, "run_times": {"this_calculation": ["r²SCAN relaxation in a fixed cell for the elastic constants, with its SCF unconverged, 7 runs (18 atoms, 264 k-points, spin-polarised): 25 to 54 min each on 16 vCPUs (AMD EPYC), summing to 4.3 h.", "r²SCAN relaxation in a fixed cell for the elastic constants (18 atoms, 264 k-points, spin-polarised, 5 steps): 44 min on 16 vCPUs (AMD EPYC).", "Together these used 81 vCPU-hours."]}}